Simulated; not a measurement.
{"formula": "FrIF2", "space_group": "R-3m", "property": "electric field gradients and quadrupole couplings", "method": {"name": "r²SCAN", "program": "dft", "known_error": "In our tests on 74 crystals, 83 quadrupole couplings of various elements lay typically 10% from the measured ones, and within 25% four times in five, though small ones can be far off."}, "notes": ["The gradients are for atoms at rest. Vzz is the tensor's principal value of largest size. A coupling is the size of eQVzz/h, for the isotope's tabulated quadrupole moment Q (Stone, IAEA, INDC(NDS)-0833, 2021).", "Spin–orbit coupling is left out, which can move the gradients at and beside I. In our tests it moved some heavy elements' by next to nothing, and Bi's in Bi₂Se₃ by over half.", "We haven't compared a gradient at Fr with measurement, so the known error doesn't cover it.", "The remaining notes are on the crystal's structure and ground state.", "Nearly all the compounds of Fr from which the hull is built are copies of like elements' compounds, so a missing competing phase is likelier than usual.", "The gap of a halide in r²SCAN is typically 25 to 35% too narrow, by our tests.", "With spin–orbit coupling a gap in r²SCAN is usually too narrow, so it needn't be nearer the real one than the gap without."], "structure": {"cell": {"a": 5.124, "c": 18.383}, "sites": [["Fr", "3a", 0, 0, 0], ["I", "3b", 0, 0, 0.5], ["F", "6c", 0, 0, 0.3856]], "relaxed_in": "r²SCAN", "starting_structure": "a guess, made by putting other elements into another crystal's structure, with its cell estimated from like compounds, by learned potentials and a fit to DFT's volumes"}, "values": {"sites": {"Fr": {"Vzz_1e21_V_per_m2": 25.2, "asymmetry": 0.0}, "I": {"Vzz_1e21_V_per_m2": 203, "asymmetry": 0.0, "Vzz_axis": "along c (towards a neighbouring F)", "isotope": "127I", "quadrupole_coupling_size_MHz": 3385, "highest_NQR_line_MHz": 1015}, "F": {"Vzz_1e21_V_per_m2": 16.3, "asymmetry": 0.0}}}, "ground_state": {"method": "r²SCAN", "program": "dft", "energy_above_hull_meV_per_atom": 0, "magnetic_order": "none"}, "notes_on_the_results": {"notes": ["By Löwdin's projections, I's p orbital along the axis of Vzz holds 0.60 electrons, and the two across it 1.97 each on average. These counts move charge from anions to cations, so they compare only between sites with like neighbours, and to about 0.03 electron. In our tests such counts followed large changes of a gradient, but not always those of about 10%."]}, "run_times": {"this_property": ["r²SCAN single point with electric field gradients (4 atoms, 320 k-points): 14 s on 4 vCPUs (Intel Xeon).", "r²SCAN single point (4 atoms, 320 k-points): 12 s on 4 vCPUs (Intel Xeon).", "Together these used 1.7 vCPU-minutes."]}}